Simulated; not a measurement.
{"series": "Capture at the (0/-1) level of C_Si in β-Si₃N₄, alone and with a neighbouring defect", "what_changes": "the neighbour", "about": "These values are gathered from the members' own records, and the series may have further members that aren't given here. A pair of members is compared in the methods that have both. The methods disagree on it if two put it in opposite orders, each by more than any stated margin, and it's otherwise too close to tell if one is within that margin. Signs are counted likewise. A percentage is null where the mean size is within the margin. Agreement between methods doesn't show that they're right.", "quantities": [{"quantity": "the level above the valence band, in eV", "methods_and_checks": ["DFT, in supercells of 120 to 224 sites, with the screened hybrid HSE06, r²SCAN with 1/ε∞ of exact exchange (DD-r²SCAN), the middle-range hybrid HISS and plain r²SCAN. Each has its own band edges and its own curves, along the line between the two charges' minima. A small v is a vacancy. HSE06's levels passed their lab check, missing 55 measured ones, mostly in Si, Ge and GaN, by 0.13 eV on average (10% of the gap), while HISS's and r²SCAN's failed it. HSE06's differences within a host missed by 0.14 eV, nearly their own mean size, its only three in oxides were about 0.4 eV too shallow, and no gate oxide or silicon nitride was checked."], "members": [{"member": "C_Si", "note": "-1 is never the stable charge. Its own record has further notes.", "HSE06": 4.3, "DD-r²SCAN": 4.64, "HISS": 4.71, "r²SCAN": 3.54}, {"member": "C_Si–O_i", "note": "-1 is never the stable charge. Its own record has further notes. The search for starts, in HSE06 or r²SCAN, met a state well under its own lowest C_Si–O_i(0), at this charge or another, in which the host had rearranged further or another defect had formed. That state wasn't taken as a start.", "HSE06": 3.18, "DD-r²SCAN": 3.6, "r²SCAN": 2.53}, {"member": "C_Si–Mg_Si", "note": "Its own record has further notes.", "HSE06": 2.03, "DD-r²SCAN": 2.31, "HISS": 2.45, "r²SCAN": 1.12}, {"member": "C_Si–P_Si", "HSE06": 3.81, "DD-r²SCAN": 4.5, "HISS": 4.44, "r²SCAN": 3.25}, {"member": "C_Si–Ge_Si", "note": "Its own record has further notes.", "HSE06": 4.09, "DD-r²SCAN": 4.44, "HISS": 4.51, "r²SCAN": 3.33}, {"member": "C_Si–Hf_Si", "HSE06": 3.5, "DD-r²SCAN": 3.94, "HISS": 3.94, "r²SCAN": 2.82}], "agreement": {"margin": 0.03, "all methods": {"on_each_member's_sign": {"agree": 6, "disagree": 0}, "on_each_pair's_order": {"agree": 14, "disagree": 1}}, "DD-r²SCAN against HSE06": {"on_each_member's_sign": {"agree": 6, "disagree": 0}, "on_each_pair's_order": {"agree": 14, "disagree": 1}, "mean_difference": 0.42, "mean_absolute_difference_as_percent_of_the_mean_size": 12.1, "mean_absolute_difference_in_changes_between_members_as_percent_of_their_mean_size": 16.8}, "r²SCAN against HSE06": {"on_each_member's_sign": {"agree": 6, "disagree": 0}, "on_each_pair's_order": {"agree": 15, "disagree": 0}, "mean_difference": -0.72, "mean_absolute_difference_as_percent_of_the_mean_size": 20.7, "mean_absolute_difference_in_changes_between_members_as_percent_of_their_mean_size": 15.0}, "HISS against HSE06": {"on_each_member's_sign": {"agree": 5, "disagree": 0}, "on_each_pair's_order": {"agree": 10, "disagree": 0}, "mean_difference": 0.464, "mean_absolute_difference_as_percent_of_the_mean_size": 13.1, "mean_absolute_difference_in_changes_between_members_as_percent_of_their_mean_size": 9.0}}}, {"quantity": "the mean of the two charges' relaxation energies, in eV", "methods_and_checks": ["DFT, in supercells of 120 to 224 sites, with the screened hybrid HSE06, r²SCAN with 1/ε∞ of exact exchange (DD-r²SCAN), the middle-range hybrid HISS and plain r²SCAN. Each has its own band edges and its own curves, along the line between the two charges' minima. A small v is a vacancy. These missed their lab check: 20 in HSE06, mostly in GaN, were too large by 0.17 eV on average (53% of their mean), as an offset and not a factor, though changes within a host were good to 28%."], "members": [{"member": "C_Si", "note": "-1 is never the stable charge. Its own record has further notes. HSE06's and r²SCAN's rest on an extended curve.", "DD-r²SCAN": 1.84, "HISS": 1.92, "r²SCAN": 1.71}, {"member": "C_Si–O_i", "note": "-1 is never the stable charge. Its own record has further notes.", "HSE06": 0.92, "DD-r²SCAN": 0.99, "r²SCAN": 0.89}, {"member": "C_Si–Mg_Si", "note": "Its own record has further notes. r²SCAN's rests on an extended curve.", "HSE06": 2.69, "DD-r²SCAN": 2.95, "HISS": 3.07, "r²SCAN": 2.32}, {"member": "C_Si–P_Si", "HSE06": 1.72, "DD-r²SCAN": 1.88, "HISS": 1.9, "r²SCAN": 1.71}, {"member": "C_Si–Ge_Si", "note": "Its own record has further notes. HSE06's, DD-r²SCAN's, HISS's and r²SCAN's rest on an extended curve.", "HSE06": 1.81, "DD-r²SCAN": 2.01, "HISS": 2.12, "r²SCAN": 1.7}, {"member": "C_Si–Hf_Si", "HSE06": 0.91, "DD-r²SCAN": 0.97, "HISS": 0.97, "r²SCAN": 0.88}]}, {"quantity": "the classical barrier to capturing an electron, in eV, where the level is in the gap and the curves give one under 2.5", "methods_and_checks": ["DFT, in supercells of 120 to 224 sites, with the screened hybrid HSE06, r²SCAN with 1/ε∞ of exact exchange (DD-r²SCAN), the middle-range hybrid HISS and plain r²SCAN. Each has its own band edges and its own curves, along the line between the two charges' minima. A small v is a vacancy. These missed their lab check: half of 16 in HSE06 were 0.12 to 2.3 eV where the measured activation energy is under 0.09, so a high one doesn't show that the real capture is slow."], "members": [{"member": "C_Si", "note": "-1 is never the stable charge. Its own record has further notes. HSE06's, DD-r²SCAN's and r²SCAN's rest on an extended curve.", "DD-r²SCAN": 0.01, "r²SCAN": 0.07}, {"member": "C_Si–O_i", "note": "-1 is never the stable charge. Its own record has further notes."}, {"member": "C_Si–Mg_Si", "note": "Its own record has further notes. HSE06's and HISS's rest on an extended curve.", "HSE06": 0.02, "HISS": 0.01}, {"member": "C_Si–P_Si", "r²SCAN": 0.04}, {"member": "C_Si–Ge_Si", "note": "Its own record has further notes. HSE06's, DD-r²SCAN's, HISS's and r²SCAN's rest on an extended curve.", "HSE06": 0.05, "DD-r²SCAN": 0.0, "HISS": 0.06, "r²SCAN": 0.04}, {"member": "C_Si–Hf_Si"}]}, {"quantity": "the classical barrier to capturing a hole, in eV, where the level is in the gap and the curves give one under 2.5", "methods_and_checks": ["DFT, in supercells of 120 to 224 sites, with the screened hybrid HSE06, r²SCAN with 1/ε∞ of exact exchange (DD-r²SCAN), the middle-range hybrid HISS and plain r²SCAN. Each has its own band edges and its own curves, along the line between the two charges' minima. A small v is a vacancy. These missed their lab check: half of 16 in HSE06 were 0.12 to 2.3 eV where the measured activation energy is under 0.09, so a high one doesn't show that the real capture is slow."], "members": [{"member": "C_Si", "note": "-1 is never the stable charge. Its own record has further notes. HSE06's is not found, as too few points count."}, {"member": "C_Si–O_i", "note": "-1 is never the stable charge. Its own record has further notes."}, {"member": "C_Si–Mg_Si", "note": "Its own record has further notes. r²SCAN's rests on an extended curve.", "HSE06": 0.01, "DD-r²SCAN": 0.0, "HISS": 0.03, "r²SCAN": 0.07}, {"member": "C_Si–P_Si", "note": "DD-r²SCAN's, HISS's and r²SCAN's rest on an extended curve."}, {"member": "C_Si–Ge_Si", "note": "Its own record has further notes. HSE06's is not found, as too few points count."}, {"member": "C_Si–Hf_Si"}]}]}